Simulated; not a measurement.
{"formula": "Ca4O3F2", "space_group": "C2/m", "property": "Seebeck coefficient against doping and temperature", "of": {"carriers": "holes"}, "method": {"name": "Boltzmann equation at a constant relaxation time, on HSE06's bands with spin–orbit coupling, as our own script fitted them to its levels and r²SCAN's", "program": "The DFT code and BoltzTraP2 26.3.1", "known_error": "In our only tests with gaps over 1 eV in r²SCAN, on three oxides and TiCoSb, whose gaps reach 2.2 eV, it fell short of all 14 measured coefficients, typically by a third."}, "notes": ["BoltzTraP2 interpolated the bands from 221 k-points that symmetry leaves distinct, and misses further points near the edges by about 1 meV.", "Each mass is that of one parabolic band with as many holes and the same conductivity or Seebeck coefficient.", "While one sign of carrier conducts, the coefficient depends on how the relaxation time changes with energy, and not on its length. The second set of values has scattering in proportion to the density of states, which in doped crystals missed measurements by more, nearly always falling short, and sometimes had the wrong sign.", "Doping only moves the Fermi level in the static crystal's bands, which is crude at 10²¹ per cm³. Phonon drag and polarons are left out, and whether the crystal can be so doped or so heated isn't calculated.", "The remaining notes are on the crystal's structure and ground state.", "The gap in r²SCAN is typically 20 to 30% too narrow, by our tests."], "caution": "Some of these results are doubtful; see the notes after them.", "structure": {"cell": {"a": 11.384, "b": 3.371, "c": 8.601, "beta": 123.66}, "sites": [["Ca", "4i", 0.23, 0, 0.2945], ["Ca", "4i", 0.4077, 0, 0.108], ["O", "2a", 0, 0, 0], ["O", "4i", 0.1988, 0, 0.8134], ["F", "4i", 0.3668, 0, 0.6199]], "relaxed_in": "r²SCAN", "starting_structure": "a calculated one from the Alexandria database"}, "values": {"net_doping_per_cm3": [1e+18, 1e+19, 1e+20, 1e+21], "seebeck_coefficient_microvolt_per_K": {"300 K": [668, 470, 276, 119], "600 K": [759, 561, 364, 175], "900 K": [808, 609, 412, 218]}, "seebeck_coefficient_with_scattering_by_density_of_states_microvolt_per_K": {"300 K": [620, 422, 228, 84], "600 K": [713, 515, 318, 135], "900 K": [761, 563, 365, 171]}, "seebeck_coefficient_by_axis_microvolt_per_K": {"best conducting": {"300 K": [650, 452, 258, 105], "600 K": [747, 549, 352, 168], "900 K": [802, 604, 406, 215]}, "second": {"300 K": [703, 505, 311, 136], "600 K": [776, 577, 379, 181], "900 K": [811, 613, 414, 216]}, "third": {"300 K": [742, 550, 364, 194], "600 K": [992, 794, 596, 399], "900 K": [999, 800, 601, 395]}}, "conductivity_over_relaxation_time_1e18_per_ohm_m_s": {"300 K": [0.011, 0.11, 1.1, 9.5], "600 K": [0.0092, 0.092, 0.91, 8.5], "900 K": [0.0072, 0.072, 0.71, 6.6]}, "conductivity_over_relaxation_time_by_axis_1e18_per_ohm_m_s": {"best conducting": {"300 K": [0.022, 0.22, 2.1, 16], "600 K": [0.016, 0.16, 1.6, 14], "900 K": [0.012, 0.12, 1.2, 11]}, "second": {"300 K": [0.011, 0.11, 1.1, 12], "600 K": [0.011, 0.11, 1.1, 11], "900 K": [0.0092, 0.092, 0.92, 8.7]}, "third": {"300 K": [3.1e-05, 0.00031, 0.0031, 0.047], "600 K": [9.2e-05, 0.00092, 0.0095, 0.12], "900 K": [0.0002, 0.002, 0.021, 0.23]}}, "fermi_level_below_the_valence_band_top_eV": {"300 K": [-0.15, -0.09, -0.02, 0.07], "600 K": [-0.34, -0.22, -0.1, 0.04], "900 K": [-0.57, -0.39, -0.21, -0.02]}, "conductivity_mass_in_electron_masses": {"300 K": [2.5, 2.5, 2.6, 3.0], "600 K": [3.1, 3.1, 3.1, 3.3], "900 K": [3.9, 3.9, 3.9, 4.3]}, "seebeck_mass_in_electron_masses": {"300 K": [3.9, 3.9, 3.9, 4.4], "600 K": [3.9, 3.9, 3.9, 3.8], "900 K": [3.8, 3.8, 3.8, 3.7]}, "highest_power_factor_over_relaxation_time_1e10_W_per_m_K2_s": {"300 K": 13, "600 K": 26, "900 K": 31}, "doping_at_that_power_factor_per_cm3": {"300 K": 1e+21, "600 K": 1e+21, "900 K": 1e+21}, "seebeck_coefficient_at_that_power_factor_microvolt_per_K": {"300 K": 119, "600 K": 175, "900 K": 218}, "gap_of_these_bands_eV": 5.64}, "ground_state": {"method": "r²SCAN", "program": "dft", "energy_above_hull_meV_per_atom": 75, "magnetic_order": "none"}, "notes_on_the_results": {"notes": ["The bands are r²SCAN's, corrected by a fit to HSE06's own levels at 52 k-points. Near the edges the fit misses a point that is left out of it by about 3 meV, on average.", "The bands have a gap of 5.64 eV, against a gap of 4.68 eV in r²SCAN with spin–orbit coupling.", "Within 0.3 eV of their top, the valence bands have maxima at Γ (one valley), at the zone-boundary point k = (0, 0, 0.5) (one valley, 0.07 eV lower) and at a point near k = (0.42, 0.18, −0.17) (4 valleys, 0.29 eV lower). Here k is in the reciprocal axes of the conventional cell. Valleys with a barrier of under 15 meV between them count as one.", "The values without an axis are for grains of all orientations side by side. In so low a symmetry the axes are the conductivity's principal ones, which are found anew at each doping and temperature. It can conduct under 5% as well along the third as it does at best, so the coefficient there is of little use.", "The highest power factor is sought among the dopings of 10¹⁷ to 10²¹ per cm³ that give the coefficient the carriers' own sign, and leave the Fermi level within 0.5 eV of the gap. At 300, 600 and 900 K it is still rising at one of those limits."]}, "run_times": {"this_property": ["r²SCAN+SOC single point with band energies, 5 runs (9 atoms, 81 k-points): from 13 s (bands at 40 k-points) to 39 s (bands at 88 k-points) on 16 vCPUs (Intel Xeon), summing to 1.9 min.", "Gaussian-process model of a hybrid's correction to the bands, 3 runs: 2 s each on 4 vCPUs (AMD EPYC), summing to 6 s.", "HSE06+SOC single point with band energies, 2 runs (9 atoms, 54 k-points, light settings): 75 s (bands at 18 k-points) and 1.7 min (bands at 14 k-points) on 16 vCPUs (Intel Xeon).", "BoltzTraP2, band interpolation and Boltzmann transport (9 atoms, 9 bands, 221 irreducible k-points): 9 s on 4 vCPUs (AMD EPYC).", "BoltzTraP2, band interpolation and search for valleys (9 atoms, 9 bands, 221 irreducible k-points): 5 s on 4 vCPUs (AMD EPYC).", "Together these used 79 vCPU-minutes."]}}